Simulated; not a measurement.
{"formula": "TaNiSi", "space_group": "P2_1/m", "property": "optical response and colour of a metal", "method": {"name": "r²SCAN", "program": "dft", "known_error": "In our tests on 21 metals, its reflectance near 633 nm missed the measured one by 4 percentage points in the median, but by 19 to 28 in copper, TiN and AuAl₂, and in an earlier test by 38 in VN."}, "notes": ["The spectrum is that of independent particles, without local fields or spin–orbit coupling. The free electrons' damping isn't calculated, but taken as 0.1 eV. The transitions between bands are smeared by 0.1 eV, and their lifetimes, which would smooth peaks and dips, are left out.", "A reflectance is a flat surface's at normal incidence, and the colour is that of its mirror reflection in daylight. They and ε are means over polarisations. The film is free-standing and has that mean ε, and the sunlight is AM1.5G. The sphere is far smaller than the wavelength, and a value for a range is a mean over photon energy.", "The lowest plasmon is taken as the first energy at which ε₁ rises through zero with an ε₂ under 2, or under 5 if that zero is sharp. The strongest peak of energy loss can lie far higher. Over 8 eV ε₁ often grazes zero, so the plasmon can be many eV wide, and another zero could have counted. Its energy hasn't been tested against measurement."], "caution": "The crystal's structure or ground state is in some doubt; see the notes after the results.", "values": {"unscreened_plasma_energy_of_free_electrons_eV": 1.77, "least_unscreened_plasma_energy_over_polarisations_eV": 1.44, "polarisation_of_plasmon_and_onset": "in the direction in which the crystal conducts best", "lowest_plasmon_eV": 21.26, "interband_onset_eV": null, "reflectance_percent": {"450 nm": 49, "550 nm": 50, "633 nm": 50, "650 nm": 50}, "permittivity_at_633_nm": {"ε1": 8.4, "ε2": 21}, "interband_ε2": {"0.5 eV": 60, "0.75 eV": 38, "1 eV": 28, "1.25 eV": 26, "1.5 eV": 25, "2 eV": 21, "3 eV": 18, "5 eV": 11}, "colour_CIELAB": {"L*": 76, "a*": 1, "b*": 1, "C*": 1}, "sunlight_absorbed_by_an_opaque_piece_percent": 47, "daylight_through_a_10_nm_film_percent": 22, "width_of_hyperbolic_range_eV": 0.0, "absorption_of_a_small_sphere_in_water_um2_per_um3": {"400 to 700 nm": 11, "700 to 1350 nm": 4.6}, "mean_interband_ε2_from_800_to_2500_nm": 33}, "structure": {"cell": {"a": 6.175, "b": 3.664, "c": 10.579, "beta": 90.65}, "sites": [["Ta", "2e", 0.014, 0.25, 0.2037], ["Ta", "2e", 0.5185, 0.25, 0.1171], ["Ta", "2e", 0.6469, 0.25, 0.4252], ["Ni", "2e", 0.0099, 0.25, 0.5891], ["Ni", "2e", 0.1607, 0.25, 0.9533], ["Ni", "2e", 0.643, 0.25, 0.7029], ["Si", "2e", 0.2252, 0.25, 0.4104], ["Si", "2e", 0.2794, 0.25, 0.7464], ["Si", "2e", 0.7804, 0.25, 0.922]], "relaxed_in": "r²SCAN", "starting_structure": "a calculated one from the Alexandria database"}, "ground_state": {"method": "r²SCAN", "program": "dft", "energy_above_hull_meV_per_atom": 48, "magnetic_order": "none"}, "notes_on_the_results": {"notes": ["The free electrons' plasma energy is 1.77 eV (2.0 along b, 1.9 at 27° from a and 1.4 at 26° from c). The plasmon is given for light polarised in the direction in which the crystal conducts best. That polarisation's ε₁ first rises through zero at 0.26 eV, but with an ε₂ of 113 that is too damped to count as a plasmon. The lowest zero that is sharp, or has little loss, is the plasmon at 21.26 eV.", "For light polarised in the direction in which the crystal conducts best, the ε₂ of the transitions between bands is already over 1 at 0.3 eV, the lowest energy that is looked at, so no onset is given. A clear window, in which it stays under 1 just above the plasmon, is looked for only where the plasmon lies under 5 eV.", "At 633 nm, depending on the polarisation, the reflectance runs from 48 to 51%, a contrast of 3 points.", "The absorption of a small sphere of it in water has no strong, clear peak between 0.5 and 5 eV, but rises to 41 μm² per μm³ by 5 eV. The sphere's plasmon needs ε₁ near −3.5 and a small ε₂.", "From 6.87 eV to 8 eV, the highest that is looked at, ε₁ is negative for one polarisation and positive for another, and that is the widest of several such stretches. But to count as hyperbolic it has to be larger in size than ε₂ in both, and no such range is 0.05 eV wide. Within that stretch it comes nearest at 7.23 eV, where ε is −1.7 + 11i along b and 1.4 + 8.7i at 19° from a.", "The remaining notes are on the crystal's structure and ground state.", "The crystal lies 48 meV per atom above another structure of this formula, one from the Materials Project in space group Pnma."]}, "run_times": {"this_property": ["r²SCAN single point with independent-particle optics (18 atoms, 240 k-points, 120-point k-mesh for the optics, 241 bands, k·p interpolation between the k-points): 2.1 min on 16 vCPUs (Intel Xeon)."]}}